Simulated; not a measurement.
{"formula": "TlAgMnI4", "space_group": "I-4", "property": "band gap", "method": {"name": "HSE06, without phonons or spin–orbit coupling, but for the values that name the coupling", "program": "dft", "known_error": "In our tests on 44 magnetic insulators of 3d metals, HSE06 missed the measured gap, mostly an edge of absorption, by 0.7 eV on average, and was usually too wide."}, "notes": ["Whether the gap is direct is judged in the zone of the magnetic cell, which is twice as large as the crystal's primitive cell and folds its bands.", "Excitations within a partly filled d shell can absorb light far below this gap.", "That is with the moments along c, and is only an estimate, since a magnet's band edges may be other states in the two methods.", "The remaining notes are on the crystal's structure and ground state.", "r²SCAN+U+rVV10 can choose the wrong magnetic order, or give one to a crystal that really has none."], "caution": "The crystal's structure or ground state is in some doubt; see the notes after the results.", "structure": {"cell": {"a": 7.822, "c": 8.742}, "sites": [["Tl", "2a", 0, 0, 0], ["Ag", "2b", 0, 0, 0.5], ["Mn", "2c", 0, 0.5, 0.25], ["I", "8g", 0.2064, 0.2269, 0.331]], "relaxed_in": "r²SCAN+U+rVV10 (U = 1.7 eV on Mn)", "starting_structure": "a calculated one from the Alexandria database"}, "values": {"band_gap_eV": 3.58, "gap_type": "direct", "least_direct_gap_eV": 3.58, "band_gap_with_spin_orbit_eV": 3.14, "sizes_of_the_largest_moments_within_atomic_spheres_μB": {"Mn": 4.57}}, "ground_state": {"method": "r²SCAN+U+rVV10", "program": "dft", "energy_above_hull_meV_per_atom": 73, "band_gap_eV": 2.95, "band_gap_with_spin_orbit_eV": 2.51, "magnetic_order": "antiferromagnetic"}, "notes_on_the_results": {"notes": ["The gap with spin–orbit coupling is HSE06's, less the 0.44 eV that the coupling takes from the gap in r²SCAN+U+rVV10 on this structure.", "The remaining notes are on the crystal's structure and ground state.", "The crystal's relaxation moved far from the starting structure.", "The spins lie 7.0 Å or more apart and hardly couple, so they would be paramagnetic at all but the lowest temperatures."]}, "run_times": {"this_property": ["HSE06 single point with band energies (14 atoms, 3×3×3 k-mesh, bands at 6 k-points, spin-polarised): 72 s on 32 vCPUs (Intel Xeon)."]}}